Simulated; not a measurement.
{"formula": "GaMo4S8", "space_group": "F-43m", "property": "relaxed structure and ground state", "method": {"name": "vdW-DF3-opt2", "program": "VASP 6.6.1", "in_general": "The crystal is relaxed with density functional theory in VASP, a plane-wave PAW code, using vdW-DF3-opt2, a nonlocal van der Waals functional, with spin. DFT starts from a learned potential's guess (PET-MAD or PET-OMat) where that lies near the starting structure, and from the starting structure too where the guess goes far. A few collinear magnetic orders are tried wherever a moment survives, and the relaxation keeps the starting symmetry unless such an order lowers it. All this is at 0 K, for perfectly ordered crystals, without zero-point energy, spin–orbit coupling or a Hubbard U. VASP gives the energies, forces and stresses, and our own optimiser moves the atoms and the cell, with the stress corrected for the finite cutoff.", "caveats": ["The ground state's runs didn't search the filling of the open d or f shell, so a state of lower energy, perhaps with a gap, may have been missed."]}, "caution": "Some of these results are doubtful; see the notes after them.", "values": {"volume_Å3_per_atom": 17.74, "density_g_per_cm3": 5.11, "formation_energy_eV_per_atom": -0.873, "band_gap_eV": 0.0, "magnetic_order": "ferromagnetic", "net_spin_moment_μB_per_formula_unit": 1.0, "largest_atomic_spin_moment_μB": 0.15}, "structure": {"cell": {"a": 9.735}, "sites": [["Ga", "4a", 0, 0, 0], ["Mo", "16e", 0.3975, 0.3975, 0.3975], ["S", "16e", 0.136, 0.136, 0.136], ["S", "16e", 0.6347, 0.6347, 0.6347]], "relaxed_in": "vdW-DF3-opt2", "starting_structure": "a measured one from the Crystallography Open Database", "before_relaxation": {"space_group": "F-43m", "cell": {"a": 9.74}, "sites": [["Ga", "4a", 0, 0, 0], ["Mo", "16e", 0.3974, 0.3974, 0.3974], ["S", "16e", 0.135, 0.135, 0.135], ["S", "16e", 0.6343, 0.6343, 0.6343]]}}, "measured": ["Measured at an unlisted temperature: a = 9.740 Å (Journal of Solid State Chemistry, 1984; COD 1008242). The relaxed volume is 0.1% smaller. In the measured cell, the relaxed fractional coordinates put every atom within 0.02 Å of its measured place."], "notes_on_the_results": {"notes": ["Relaxed GaMo₄S₈: space group F-43m, 13 atoms in the primitive cell, 17.74 Å³ per atom, 5.11 g/cm³", "Neighbours: Ga has 4 S at 2.29 Å [GaS₄ tetrahedron]. Mo has 6 S (3 at 2.35 and 3 at 2.59 Å) and 3 Mo at 2.82 Å [MoS₆ octahedron, uneven bonds, angles 75 to 104°]. S1 has 1 Ga at 2.29 Å and 3 Mo at 2.59 Å. S2 has 3 Mo at 2.35 Å.", "Formation energy: −0.873 eV per atom, from α-Ga (space group Cmce), bcc Mo (space group Im-3m) and orthorhombic S₈ (space group Fddd).", "Magnetism: ferromagnetic, with a net moment of 1.00 μB per formula unit (μ₀M = 0.050 T). The moments within atomic spheres, whose radii are about 0.4 of each atom's shortest bond and so grow with it, are Mo 0.15 μB. DFT often gives a metal weak moments that the real one lacks, so these may not be real.", "This is the lowest state found from 13 collinear starts. On the structure relaxed from parallel spins, rougher runs with fewer k-points give the states these energies in meV per Mo: parallel, 0; no moments, +5.3. With the full k-points, and relaxed only where that promised a gain, the best other state lies 5.2 meV per Mo higher.", "The Mo ions lie on a symmetry axis with their d level partly filled. Uniform strains that split it led to no clearly lower state, but no run started from a Jahn–Teller distortion that alternates from ion to ion. So vdW-DF3-opt2 could have missed a gap that needs such a distortion, or an order of the orbitals or charges.", "Band gap (vdW-DF3-opt2): none, so it is a metal. Its Fermi level lies less than 0.1 eV below a gap of about 1.1 eV, with 1 hole between them for every 13 atoms. The density of states at the Fermi level, averaged over about 0.1 eV, is 0.80 per eV per atom. Its spin polarisation is 67%, in favour of the minority spin. It is a half-metal: the majority spin has a gap of 1.23 eV, with the Fermi level 0.07 eV above the gap's lower edge. But the average reaches an edge of that gap, so the polarisation isn't a half-metal's 100% in the other spin, and the crystal may only be near one."]}, "run_times": {"this_calculation": ["VASP, vdW-DF3-opt2 single point, 17 runs (13 atoms): from 38 s (5×5×5 k-mesh, light settings) to 3.6 min (4×4×4 k-mesh, spin-polarised, light settings) on 16 vCPUs, summing to 29 min.", "VASP, vdW-DF3-opt2 single point, 3 runs (26 atoms, 64 k-points, spin-polarised, light settings): 2.8 to 5.7 min each on 32 vCPUs, summing to 12 min.", "The learned potential PET-OMat, finite-difference Hessian to precondition DFT's relaxation, 4 runs (13 atoms): 9 to 13 s each on 4 vCPUs (AMD EPYC), summing to 43 s.", "VASP, vdW-DF3-opt2 relaxation, 4 runs (13 atoms, spin-polarised): from 5.5 min (5×5×5 k-mesh, 3 steps) to 11 min (5×5×5 k-mesh, 6 steps) on 16 vCPUs, summing to 32 min.", "VASP, vdW-DF3-opt2 single point with band energies (13 atoms, 6×6×6 k-mesh, bands at 32 k-points, spin-polarised): 4.6 min on 16 vCPUs (Intel Xeon).", "Together these used 24 vCPU-hours."]}}